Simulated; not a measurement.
{"formula": "K2WO3S", "space_group": "C2/m", "property": "lattice thermal conductivity", "of": {"temperature_K": 300}, "method": {"name": "the phonons' Boltzmann equation by relaxation times, with three-phonon and isotope scattering, and wave-like tunnelling between branches, on forces from r²SCAN", "program": "The DFT code and phono3py 4.13, with our own scripts for the force constants", "known_error": "In our tests near 300 K, some in PBEsol, crystals that were too anharmonic for this method or had imaginary modes came out at 0.3 to 4 times the measured value."}, "notes": ["The crystal is taken as perfectly ordered, and any mixing of its elements on one kind of site, as in a solid solution, would usually lower the conductivity, and greatly if their masses differ widely.", "An element's sites are numbered in the order in which the structure lists them.", "Wavevectors q are in the reciprocal axes of the conventional cell.", "The values leave out spin–orbit coupling.", "The remaining notes are on the crystal's structure and ground state.", "In a wide-gap oxide of Ti, V, Nb, Ta, Mo or W, the gap in r²SCAN is typically 0 to 15% below the measured edge of absorption, by our tests."], "caution": "Some of these results are doubtful; see the notes after them.", "structure": {"cell": {"a": 12.967, "b": 6.164, "c": 7.638, "beta": 109.44}, "sites": [["K", "4i", 0.0091, 0, 0.2977], ["K", "4i", 0.328, 0, 0.7652], ["W", "4i", 0.3492, 0, 0.2888], ["O", "4i", 0.4494, 0, 0.1795], ["O", "8j", 0.1347, 0.2656, 0.5706], ["S", "4i", 0.1799, 0, 0.0797]], "relaxed_in": "r²SCAN", "starting_structure": "a calculated one from the Materials Cloud three-dimensional crystals database, as copied in the data set Massive Atomic Diversity"}, "values": {"conductivity_W_per_m_K": null}, "ground_state": {"method": "r²SCAN", "program": "dft", "energy_above_hull_meV_per_atom": 0, "magnetic_order": "none"}, "notes_on_the_results": {"notes": ["The conductivity isn't settled, since the fitted force constants give imaginary phonons, among them a long sound wave of 3i cm⁻¹ at q = (0, 1/9, 0) (in the Brillouin zone of C2/m), with 51% of its kinetic energy on W, 24% on K (12% on K1 and 12% on K2) and 16% on O (10% on O2), which may be the fit's error or a real instability.", "With the imaginary modes simply left out, phono3py gives 0.54 W/(m K) at 300 K, as a mean over directions, with principal values from 0.48 to 0.57. That is by relaxation times and tunnelling, and without four-phonon scattering. It may be far off, and counts as no value. In our test in DFT, five real crystals with modes of up to 110i cm⁻¹ came out at 0.3 to 1.9 times their measured conductivities.", "Its harmonic spectrum, by frozen waves, leaves it unsettled whether any mode is imaginary. The lowest came out at 8i cm⁻¹ at the zone-boundary point q = (1, 0, 0)."]}, "run_times": {"this_property": ["Drawing of randomly displaced supercells: 2 s on 4 vCPUs (AMD EPYC).", "r²SCAN single point, 30 runs: from 16 s (56 atoms, 2 k-points) to 26 s (70 atoms, 2 k-points) on 4 vCPUs (AMD EPYC), summing to 10 min.", "r²SCAN single point, 74 runs: from 6 s (56 atoms, 4 k-points) to 20 s (70 atoms, 4 k-points) on 16 vCPUs (AMD EPYC), summing to 13 min.", "r²SCAN DFPT permittivity and Born charges with their ground state (14 atoms, 36 k-points, further k-points of its own for the field's response): 13 s on 16 vCPUs (AMD EPYC).", "phono3py, harmonic phonons, after a fit of force constants to given forces (14 atoms, 630 q-points): 68 s on 16 vCPUs (Intel Xeon).", "phono3py, phonon Boltzmann transport by relaxation times with three-phonon scattering, after a fit of force constants to given forces (14 atoms, 630 q-points): 4.0 min on 16 vCPUs (Intel Xeon).", "Together these used 5.6 vCPU-hours."]}}